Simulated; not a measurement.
{"formula": "Tl2SrNpSe4", "space_group": "P2/m", "property": "orbital make-up of the electronic states", "method": {"name": "r²SCAN+rVV10, with Löwdin's projections of the states", "program": "our DFT code", "known_error": "In our tests on 61 crystals, our DFT code and VASP agreed within 0.05 eV on a centre and 1 point on a share nine times in ten, but another choice of orbitals often changes a share by 10 to 60% of itself, and typically moves a centre by 0.1 eV, or by 0.3 for an early metal's d and 0.7 for a metal's p."}, "notes": ["Our DFT code projects the states on free atoms' orbitals, made orthogonal by Löwdin's method, and our own script averages over energy, so counts and shares are approximate.", "A shell's centre is the mean energy of the middle 80% of its filled states, over all its element's atoms, and its marks are the means around their 10% and 90% points. Its count includes its share of the bonds, so a formally empty shell has one too.", "Energies are from the valence-band top, and states are counted down to −12 eV, or −17 for Tl 6s, Tl 6p, Np 6d and Se 4p. A shell may have gaps between its marks, so its centre is a mean and needn't be a level. Weight in a distant band can pull a mark far out, and the centre too.", "In reality the 5f states of Np are much changed by spin–orbit coupling and by correlation, which are left out, so their figures are only a rough guide.", "The shares of the highest filled and the lowest empty state are means over any states that are degenerate with them. Those within 0.3 eV can differ, since a flatter band nearby can outweigh that state.", "The rest of the states lies in shells that aren't named, such as most elements' outer s, or in no orbital, as between the atoms. Most metals' empty p shells aren't projected on, so their neighbours' counts and shares take in part of that weight.", "The empty d shell of Sr is projected on for the shares, and not for the counts.", "The d shells of Sr and Np are wide enough to take in part of the neighbours' states, so their weight in the filled states can be too high.", "These states are calculated without spin–orbit coupling, which would split Se 4p and Tl 6p.", "The remaining notes are on the crystal's structure and ground state.", "A partly filled 5f shell has several states in r²SCAN, and a calculation can end in one that is up to 0.1 eV per atom above the lowest, with another gap and another ranking of the magnetic orders.", "The ground state's moments on neptunium are the spins alone, without the orbital moments that spin–orbit coupling brings. The real moments on neptunium, and their order, may be quite different, or they may vanish.", "r²SCAN puts the filled 5f levels of neptunium too high and the empty ones too low, so the real gap may be much wider than r²SCAN's.", "r²SCAN+rVV10 can choose the wrong magnetic order, or give one to a crystal that really has none."], "caution": "The crystal's structure or ground state is in some doubt; see the notes after the results.", "structure": {"cell": {"a": 7.461, "b": 4.293, "c": 7.994, "beta": 107.8}, "sites": [["Tl", "1a", 0, 0, 0], ["Tl", "1e", 0.5, 0.5, 0], ["Sr", "1f", 0, 0.5, 0.5], ["Np", "1g", 0.5, 0, 0.5], ["Se", "2m", 0.265, 0, 0.713], ["Se", "2n", 0.2831, 0.5, 0.291]], "relaxed_in": "r²SCAN+rVV10", "starting_structure": "a calculated one from the Alexandria database"}, "values": {"filled_shells": {"Tl 6s": {"electrons_per_atom": 1.9, "centre_eV": -4.64, "lower_mark_eV": -5.9, "upper_mark_eV": -1.0}, "Tl 6p": {"electrons_per_atom": 0.9, "centre_eV": null, "lower_mark_eV": null, "upper_mark_eV": -1.6}, "Np 6d": {"electrons_per_atom": 2.3, "centre_eV": null, "lower_mark_eV": null, "upper_mark_eV": -1.5}, "Np 5f": {"electrons_per_atom": 3.9, "centre_eV": -1.29, "lower_mark_eV": -2.1, "upper_mark_eV": -0.7}, "Se 4p": {"electrons_per_atom": 4.7, "centre_eV": -2.17, "lower_mark_eV": -3.8, "upper_mark_eV": -1.1}}, "shares_within_0.3_eV_of_the_valence_band_top_percent": {"Se 4p": 55, "Tl 6s": 20, "Np 5f": 19, "Sr 4d": 2, "Np 6d": 1, "Tl 6p": 1, "the rest": 3}, "shares_within_0.3_eV_of_the_conduction_band_bottom_percent": {"Np 5f": 80, "Se 4p": 11, "Tl 6p": 3, "Sr 4d": 3, "Np 6d": 2, "Tl 6s": 1, "the rest": 2}, "shares_of_the_highest_filled_state_percent": {"Se 4p": 56, "Np 5f": 22, "Tl 6s": 20, "the rest": 2}, "shares_of_the_lowest_empty_state_percent": {"Np 5f": 80, "Sr 4d": 7, "Se 4p": 7, "Tl 6p": 3, "Tl 6s": 1, "the rest": 2}}, "ground_state": {"method": "r²SCAN+rVV10", "program": "our DFT code", "energy_above_hull_meV_per_atom": 26, "magnetic_order": "antiferromagnetic"}, "notes_on_the_results": {"notes": ["Part of Tl 6p lies far down, among the s bands, which pull its lower mark down to −12.3 eV, and can pull its centre too, which comes out at −4.08 eV, so neither is given as a value.", "Part of Np 6d lies far down, among the s bands, which pull its lower mark down to −12.4 eV, and can pull its centre too, which comes out at −3.88 eV, so neither is given as a value.", "The remaining notes are on the crystal's structure and ground state.", "In rougher runs, whose k-points may differ, another magnetic order lies only 0.9 meV per Np above the one that is given, and has a gap in r²SCAN+rVV10 that is about 0.3 eV wider."]}, "run_times": {"this_property": ["Our DFT code, r²SCAN+rVV10 single point with density of states, 2 runs (16 atoms, 84 k-points, 416-point k-mesh for the density of states, spin-polarised): 4.5 to 4.9 min each on 16 vCPUs (Intel Xeon).", "Of these, the runs added for the analysis of the shells (methods run: r²SCAN+rVV10) used 79 vCPU-minutes.", "Of these, the runs added for the analysis of the band edges (methods run: r²SCAN+rVV10) used 73 vCPU-minutes.", "A calculation may also rest on runs that weren't added for it."]}}